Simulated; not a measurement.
{"formula": "Y2FeSbO7", "space_group": "Imma", "property": "refractive index and optical absorption", "method": {"name": "r²SCAN+U by independent particles, moved to HSE06's gap, without excitons, local fields, phonons or spin–orbit coupling", "program": "dft", "known_error": "We have no test on magnets, and in our tests on 54 other crystals with direct gaps over 1.2 eV, it missed the refractive index measured below the gap by 3% on average."}, "notes": ["In a magnet one shift for all transitions is crude, and those within an ion's own shell, which colour many such crystals, are missing. If p, d or f levels of Sb form a band edge, spin–orbit coupling mixes them, which can brighten a weak or forbidden transition, though not one that parity forbids.", "The onsets share the error of HSE06's gap. In our tests on 44 magnetic insulators of 3d metals, HSE06 missed the measured gap, mostly an edge of absorption, by 0.7 eV on average, and was usually too wide.", "Coordinates of k are in the reciprocal axes of the conventional cell.", "The remaining notes are on the crystal's structure and ground state.", "In our tests on oxides, the gap in r²SCAN with a U missed measured ones by 0.5 eV on average, and was about as often too wide as too narrow.", "r²SCAN+U can choose the wrong magnetic order, or give one to a crystal that really has none."], "structure": {"cell": {"a": 7.187, "b": 7.31, "c": 10.213}, "sites": [["Y", "4a", 0, 0, 0], ["Y", "4c", 0.25, 0.25, 0.25], ["Fe", "4d", 0.25, 0.25, 0.75], ["Sb", "4b", 0, 0, 0.5], ["O", "4e", 0, 0.25, 0.1268], ["O", "4e", 0, 0.25, 0.4219], ["O", "4e", 0, 0.25, 0.8377], ["O", "16j", 0.2037, 0.0354, 0.6256]], "relaxed_in": "r²SCAN+U (U = 2.5 eV on Fe)", "starting_structure": "a calculated one from the Materials Project"}, "values": {"refractive_index_at_long_wavelengths": 2.01, "electronic_permittivity": 4.05, "refractive_index_at_589_nm": 2.06, "refractive_index_at_589_nm_by_polarisation": {"along a": 2.11, "along b": 2.03, "along c": 2.05}, "birefringence_at_long_wavelengths": 0.061, "birefringence_at_589_nm": 0.077, "abbe_number": 27, "onset_of_direct_absorption_at_1_per_μm_eV": 3.6, "onset_above_band_gap_eV": 0.2, "onset_of_direct_absorption_at_10_per_μm_eV": 4.53, "direct_absorption_at_589_nm_per_μm": 0, "efficiency_of_an_ideal_solar_cell_0.5_μm_thick_by_direct_absorption_percent": 0.8}, "ground_state": {"method": "r²SCAN+U", "program": "dft", "energy_above_hull_meV_per_atom": 0, "magnetic_order": "antiferromagnetic"}, "notes_on_the_results": {"notes": ["Every transition is moved up by 1.00 eV, which makes the least direct gap 3.60 eV, as in HSE06. The band gap in HSE06 is 3.40 eV, and without phonons nothing is absorbed between the two.", "The transition across r²SCAN+U's least direct gap, at the zone-boundary point k = (0.5, 0, 0.5), is weak: its Kane energy 2|p|²/m is 0.05 eV, as a mean over polarisations (0.05 along a, 0.00 along b and 0.09 along c). No transition at that point up to 3.0 eV higher has a mean Kane energy of 1 eV.", "Up to 11 eV, the mean ε₂, smoothed, has peaks of 0.63 at 3.9 eV, 1.8 at 4.8 eV, 3.0 at 6.1 eV and 5.0 at 8.6 eV."]}, "run_times": {"this_property": ["HSE06 single point with band energies (22 atoms, 3×3×3 k-mesh, bands at 5 k-points, spin-polarised): 40 s on 16 vCPUs (AMD EPYC).", "r²SCAN+U single point with independent-particle optics, 2 runs (22 atoms, 144 k-points, spin-polarised): 39 s (1 k-point for the optics, 64 empty bands) and 17 min (91 empty bands) on 16 vCPUs (AMD EPYC).", "Together these used 4.9 vCPU-hours."]}}